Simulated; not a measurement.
{"material": "amorphous Ge₄₂Si₂₂Te₃₆", "family": "selector and phase-change alloys", "design": {"base": "Ge", "second": "Si", "second_percent": 22, "third": "Te", "third_percent": 36, "fourth": null, "fourth_percent": 0}, "nominal_atomic_percent": {"Ge": 42.0, "Si": 22.0, "Te": 36.0}, "method": "A learned potential (a NEP) cooled 6 melts of about 100 atoms (starting temperature 1200 K) at 0.7 K/ps, under 0.3 GPa, and another, PET-MAD, annealed them. r²SCAN+rVV10 then relaxed each glass's atoms and volume at 0 K. The melts were cooled under a load, which was chosen to bring six trial glasses near their measured densities. So fast a quench leaves more disorder than a real glass has, and the composition may really crystallise or unmix. VASP then calculated the cells in r²SCAN+rVV10 at one k-point, without spin. A learned potential proposes how the ions follow a strain or a field, and directions in which it slides are pinned. That can leave one cell's modulus a fifth too high. The moduli are Voigt's averages, an upper bound. Neighbours are counted within 0.4 Å of the sum of their covalent radii but not across four-membered rings, and their means are over the atoms. The mean bond length averages each kind of bond's median. The formation energy is from the elements' crystals and molecules, with no correction. The electrons' responses are plain r²SCAN's. The spectrum is of independent electrons on a finer mesh, with the empty bands raised by HSE06's shift. Tauc's line is fitted where α is 100,000 to 400,000 per cm. The index is at 1550 nm, from that spectrum alone. The index leaves out the defects' absorption, below the Tauc gap or under 0.25 eV in r²SCAN. A nearly gapless cell's index can be a fifth from the others'.", "check_against_measurements": {"summary": "Against measurements on chalcogenide films and glasses, this method's mean error, and its root-mean-square error in a change, were: density 3% low and 4% (32 cases, and 1 with no value); Young's modulus 14% low and 20% (32 cases); index 7% high and 11% (18 cases); dielectric constant κ 4% high and 24% (8 cases, and 2 with no value); Tauc gap 22% low and 29% (27 cases). Over amorphous materials of all sorts, they were 1% high and 2% for 50 bond lengths, and 1% high and 13% for 53 coordination numbers. Between like materials the Tauc gap did no better than predicting no change. There were too few cases to judge dielectric constant κ. No formation energy or thermal conductivity was compared.", "properties": {"density": {"bar": "met", "least_change_taken_as_resolved": "10%"}, "Young's modulus": {"bar": "missed, with an error in a change of 20%, against a bar of 13% and 44% for predicting no change", "least_change_taken_as_resolved": "22%"}, "refractive index": {"bar": "missed, with an error in a change of 11%, against a bar of 3.5% and 22% for predicting no change", "least_change_taken_as_resolved": "13%"}, "mean bond length": {"bar": "missed, with an error in a change of 2.7% among films, against a bar of 2% and 22% for predicting no change", "least_change_taken_as_resolved": "4%"}, "mean coordination number": {"bar": "missed, with an error in a change of 13% (15% among films), against a bar of 10% and 69% for predicting no change", "least_change_taken_as_resolved": "17%"}}, "failed": {"Tauc gap, between like materials": "an error in a change of 29%, against a bar of 9% and 24% for predicting no change"}}, "remarks": ["Tauc's line is fitted to the cells' mean r²SCAN spectrum of independent electrons, raised by that much, where α is 100,000 to 400,000 cm⁻¹."], "density_g_per_cm3": {"mean": 4.897, "standard_error": 0.027, "cells": 6}, "youngs_modulus_gpa": {"mean": 45.159, "standard_error": 1.089, "cells": 6}, "refractive_index": {"mean": 4.314, "standard_error": 0.045, "cells": 4}, "static_dielectric_constant": {"mean": 19.201, "standard_error": 0.257, "cells": 2}, "tauc_gap_ev": {"mean": 0.629, "standard_error": 0.055, "cells": 4}, "mean_coordination": {"mean": 3.293, "standard_error": 0.01, "cells": 6}, "mean_bond_length_angstrom": {"mean": 2.542, "standard_error": 0.006, "cells": 6}, "formation_energy_ev_per_atom": {"mean": 0.104, "standard_error": 0.004, "cells": 6}, "neighbours": {"Ge": {"Ge": {"number": 1.611, "median_distance_angstrom": 2.503}, "Si": {"number": 0.881, "median_distance_angstrom": 2.422}, "Te": {"number": 1.302, "median_distance_angstrom": 2.685}}, "Si": {"Ge": {"number": 1.682, "median_distance_angstrom": 2.422}, "Si": {"number": 1.182, "median_distance_angstrom": 2.354}, "Te": {"number": 1.152, "median_distance_angstrom": 2.549}}, "Te": {"Ge": {"number": 1.519, "median_distance_angstrom": 2.685}, "Si": {"number": 0.704, "median_distance_angstrom": 2.549}, "Te": {"number": 0.046, "median_distance_angstrom": 2.792}}}, "spectrum": {"note": "Near and below the gap it includes the defect states that so fast a quench leaves.", "photon_energy_ev": [0.1, 0.6, 1.1, 1.6, 2.1, 2.6, 3.1, 3.6], "epsilon_2": [0.0, 0.606, 5.508, 8.561, 11.544, 13.712, 15.332, 16.255]}, "notes_on_the_results": {"remarks": ["Cell 1 gave no response to a field. The electrons didn't reach self-consistency.", "Cell 3 gave no response to a field. Its Born charges missed their sum rule by over 0.1 e an atom, as a stalled run's can, and it is left out.", "HSE06's highest filled and lowest empty levels at Γ, which may be a defect's, lie 0.67, 0.78, 0.96, 0.65 eV apart in the cells. It puts the six levels on each side of the gap 0.31 eV further apart, on average, than r²SCAN does.", "The cells' own indices are 4.340, 4.295, 4.209, 4.445, and those cells' mean density is 4.871 g/cm³.", "These cells' mean spectrum absorbs at the index's wavelength (α is about 30,000 cm⁻¹), so that figure is the real part."]}, "run_times": ["melt and quench on a learned NEP in LAMMPS, and an anneal on PET-MAD-S 1.6, 6 runs (100 atoms): 840 to 899 s each on 4 vCPUs (AMD EPYC, Intel Xeon).", "r²SCAN+rVV10 relaxation in VASP, 6 runs (100 atoms): 392 to 1,400 s each on 16 vCPUs (AMD EPYC, Intel Xeon).", "r²SCAN response to a field in VASP, with no result: 5,037 s on 16 vCPUs (Intel Xeon).", "r²SCAN+rVV10 elastic constants in VASP, 6 runs (100 atoms): 746 to 2,351 s each on 16 vCPUs (AMD EPYC, Intel Xeon).", "HSE06 levels in VASP, 4 runs (100 atoms): 123 to 267 s each on 16 vCPUs (AMD EPYC, Intel Xeon).", "r²SCAN optical spectrum in VASP, 4 runs (100 atoms): 310 to 666 s each on 16 vCPUs (AMD EPYC).", "r²SCAN response to a field in VASP, 3 runs (100 atoms): 1,400 to 7,358 s each on 16 vCPUs (AMD EPYC, Intel Xeon).", "r²SCAN+rVV10 force constants in VASP, 2 runs (100 atoms): 456 to 518 s each on 16 vCPUs (Intel Xeon)."]}